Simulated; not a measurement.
{"formula": "CsPbBr3", "space_group": "Pnma", "property": "the electronic and static permittivities, Born charges and optical vibrations at Γ", "method": {"name": "the dielectric response, starting from the crystal as relaxed in r²SCAN+D3", "program": "our DFT code", "run_in": "r²SCAN+D3", "as_run": ["Our DFT code calculated the response to a field and the vibrations at Γ by perturbation theory in r²SCAN+D3, for the relaxed crystal."], "by_quantity": ["birefringence: r²SCAN+D3, of the electrons alone, at long wavelengths; in size", "refractive index: r²SCAN+D3, of the electrons alone, at long wavelengths"], "in_general": "Perturbation theory gives the electronic permittivity and, except in most magnets, the Born charges. Where it can't take the ground state's functional, another stands in. Harmonic vibrations give the ions' part. Against measurements, r²SCAN's electronic permittivity was typically 5% off (HSE06's 2%), at worst 31% high or 66% low, and the top frequency 3%. Across 120 crystals, r²SCAN's static permittivity was typically 4% off below 20, and 21% above. Our DFT code gives the electrons' response and force constants. A repeat uses VASP. Our own scripts take slopes where runs give only forces or Berry phases, impose symmetry and sum rules, find the modes, and apply Gonze and Lee's formulas."}, "notes": ["Our DFT code calculated the response to a field and the vibrations at Γ by perturbation theory in r²SCAN+D3, for the relaxed crystal."], "structure": {"cell": {"a": 8.429, "b": 11.745, "c": 8.004}, "sites": [["Cs", "4c", 0.0683, 0.25, 0.4779], ["Pb", "4a", 0, 0, 0], ["Br", "4c", 0.4935, 0.25, 0.5715], ["Br", "8d", 0.1989, 0.5368, 0.6938]], "relaxed_in": "r²SCAN+D3", "starting_structure": "a measured one from the Crystallography Open Database"}, "values": {"electronic_permittivity": 4.06, "static_permittivity": 18.4, "refractive_index": 2.014, "birefringence": 0.05, "lowest_optical_vibration_at_Γ_in_cm⁻¹": 22, "highest_vibration_at_Γ_without_the_longitudinal_shift_in_cm⁻¹": 156, "highest_vibration_at_Γ_with_the_longitudinal_shift_in_cm⁻¹": 156}, "notes_on_the_results": {"notes": ["Electronic permittivity ε∞, with the ions held: 4.07 along a, 4.15 along b and 3.95 along c, with a mean of 4.06. Well below the gap and above the vibrations, the mean gives a refractive index of 2.014, and the birefringence is 0.050.", "Born charges in e, as means over directions: Cs +1.27, Pb +3.96, Br1 −1.77 (principal values −3.79, −0.82 and −0.70), Br2 −1.73 (principal values −3.62, −0.80 and −0.77).", "Static permittivity, with the ions free and the cell held: 19.5 along a, 18.5 along b and 17.2 along c, with a mean of 18.4. Of the 14.4 that the ions add to the mean, 2.57 comes from the vibration at 75 cm⁻¹ (kinetic energy 85% Br and 14% Pb), 2.25 from that at 77 cm⁻¹ (84% Br and 15% Pb) and 1.56 from that at 69 cm⁻¹ (47% Br, 35% Cs and 19% Pb). The lowest vibration that adds 0.1 or more is at 27 cm⁻¹ (69% Pb and 31% Br), and adds 0.21. The polar vibrations' mean frequency, weighted by what each adds and taken over inverse squares, is 60 cm⁻¹.", "Optical vibrations at Γ, without the longitudinal shift, run from 22 to 156 cm⁻¹, and number 57. The lowest one's kinetic energy is 46% Pb, 40% Br and 14% Cs, and the highest one's 100% Br. With the field that a long polar wave brings, the polar vibrations reach 151 cm⁻¹ at most, so the highest frequency is still the 156 of one that isn't polar."]}, "run_times": {"this_calculation": ["Our DFT code, r²SCAN+D3 DFPT Γ-point phonons, permittivity and Born charges with their ground state (20 atoms, 24 k-points, 600-point k-mesh for the field's response in a reduced basis): 11 min on 16 vCPUs (AMD EPYC)."]}}